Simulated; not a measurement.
{"formula": "CsRbYb2Bi2", "space_group": "P4mm", "property": "a calculation that gave no result", "of": {"calculation": "an absorption spectrum with spin–orbit coupling", "settings": {"gap": "HSE06", "wavelength": 589, "thickness": 500}}, "method": {"name": "an absorption spectrum with spin–orbit coupling, for the crystal as relaxed in r²SCAN+rVV10", "program": "dft"}, "notes": ["The remaining notes are on the crystal's structure and ground state.", "r²SCAN binds trivalent Yb too weakly, by about 0.6 eV for each Yb atom beyond its usual error, and divalent YbCl₂ by 0.4, in our tests against measurement. It also puts Yb's filled 4f levels too high, which narrows the gap of a compound of divalent Yb or closes it.", "The ground state's two gaps alone don't show whether spin–orbit coupling has inverted the bands.", "Without spin–orbit coupling, the gap in r²SCAN+rVV10 of a compound of Pb, Bi or Po can be far wider than the real one, as it is in PbTe and Bi₂Te₃.", "With spin–orbit coupling a gap in r²SCAN+rVV10 is usually too narrow, unless the bands are inverted, so it needn't be nearer the real one than the gap without."], "structure": {"cell": {"a": 5.376, "c": 8.826}, "sites": [["Cs", "1a", 0, 0, 0], ["Rb", "1b", 0.5, 0.5, 0.2726], ["Yb", "2c", 0.5, 0, 0.6337], ["Bi", "1a", 0, 0, 0.438], ["Bi", "1b", 0.5, 0.5, 0.831]], "relaxed_in": "r²SCAN+rVV10", "starting_structure": "a calculated one from the Open Quantum Materials Database"}, "ground_state": {"method": "r²SCAN+rVV10", "program": "dft", "energy_above_hull_meV_per_atom": 3, "magnetic_order": "none"}, "notes_on_the_results": {"notes": ["With spin–orbit coupling r²SCAN's bands have no gap, against 0.18 eV without it, and a metal's spectrum with the coupling hasn't been set up here."]}, "run_times": {"this_calculation": ["r²SCAN single point, 2 runs (6 atoms): 6 s (36 k-points) and 12 s (150 k-points) on 4 vCPUs (Intel Xeon).", "r²SCAN single point with band energies, 2 runs (6 atoms, 96 k-points): 28 s (bands at 25 k-points) and 43 s (bands at 70 k-points) on 4 vCPUs (Intel Xeon).", "r²SCAN+SOC single point with band energies (6 atoms, 75 k-points, with a search for the band edges over many further k-points): 22 s on 16 vCPUs (Intel Xeon).", "Together these used 12 vCPU-minutes."]}}